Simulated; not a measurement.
{"formula": "Ni2VSn", "space_group": "Fm-3m", "property": "relaxed structure and ground state", "method": {"name": "vdW-DF3-opt2", "program": "VASP 6.6.1", "in_general": "The crystal is relaxed with density functional theory in VASP, a plane-wave PAW code, using vdW-DF3-opt2, a nonlocal van der Waals functional, with spin. DFT starts from a learned potential's guess (PET-MAD or PET-OMat) where that lies near the starting structure, and from the starting structure too where the guess goes far. A few collinear magnetic orders are tried wherever a moment survives, and the relaxation keeps the starting symmetry unless such an order lowers it. All this is at 0 K, for perfectly ordered crystals, without zero-point energy, spin–orbit coupling or a Hubbard U. VASP gives the energies, forces and stresses, and our own optimiser moves the atoms and the cell, with the stress corrected for the finite cutoff.", "caveats": ["This functional's exchange is a GGA's, which makes a magnetic insulator's gap far too narrow, or closes it. In our test rev-vdW-DF2 gave NiCl₂ 1.0 eV, where HSE06 gave 4.2."]}, "notes": ["This functional's exchange is a GGA's, which makes a magnetic insulator's gap far too narrow, or closes it. In our test rev-vdW-DF2 gave NiCl₂ 1.0 eV, where HSE06 gave 4.2."], "values": {"volume_Å3_per_atom": 13.54, "density_g_per_cm3": 8.8, "formation_energy_eV_per_atom": -0.126, "band_gap_eV": 0.0, "magnetic_order": "antiferromagnetic", "net_spin_moment_μB_per_formula_unit": 0.0, "largest_atomic_spin_moment_μB": 0.95}, "structure": {"cell": {"a": 6.006}, "sites": [["Ni", "8c", 0.25, 0.25, 0.25], ["V", "4a", 0, 0, 0], ["Sn", "4b", 0.5, 0.5, 0.5]], "relaxed_in": "vdW-DF3-opt2", "starting_structure": "a measured one from the Crystallography Open Database", "before_relaxation": {"space_group": "Fm-3m", "cell": {"a": 6.035}, "sites": [["Ni", "8c", 0.25, 0.25, 0.25], ["V", "4a", 0, 0, 0], ["Sn", "4b", 0.5, 0.5, 0.5]]}}, "measured": ["Measured at an unlisted temperature: a = 6.035 Å (Dopovidi Akademii Nauk Ukrains'koi RSR, page 1606, 1963; COD 1522212). The relaxed volume is 1.4% smaller."], "notes_on_the_results": {"notes": ["Relaxed Ni₂VSn: space group Fm-3m, 4 atoms in the primitive cell, 13.54 Å³ per atom, 8.80 g/cm³", "Neighbours: Ni has 4 V at 2.60 Å, 4 Sn at 2.60 Å and 6 Ni at 3.00 Å. V has 8 Ni at 2.60 Å and 6 Sn at 3.00 Å. Sn has 8 Ni at 2.60 Å and 6 V at 3.00 Å.", "Formation energy: −0.126 eV per atom, from ferromagnetic fcc Ni (space group Fm-3m), bcc V (space group Im-3m) and white Sn (space group I4_1/amd; vdW-DF3-opt2 puts this form 13 meV per atom lower than grey Sn).", "Magnetism: antiferromagnetic, with no net moment. Spins are opposed in half of the V–V pairs at 4.25 Å and in all at 6.01 Å. The spins form alternating (111) layers, 3.5 Å apart. The moments within atomic spheres, whose radii are about 0.4 of each atom's shortest bond and so grow with it, are Ni ±0.04, V ±0.95 μB.", "This is the lowest state found from eight collinear starts. On the structure relaxed from parallel spins, rougher runs with fewer k-points give the states these energies in meV per V, by the share of V–V pairs that are opposed: this order (half at 4.25 Å), −11.4; no moments, 0; 2/3 at 4.25 Å (0.6 μB on V), +0.6; parallel (0.3 μB on V), +3.5. With each relaxed and with the full k-points, this state lies 14.4 meV per V below the state without moments. The list leaves out further states, from +8.3 up.", "This order strains the crystal by up to 0.2% and shifts atoms by up to 0.02 Å, which is averaged out in the structure above.", "Band gap (vdW-DF3-opt2): none, so it is a metal. The density of states at the Fermi level, averaged over about 0.1 eV, is 1.15 per eV per atom."]}, "run_times": {"this_calculation": ["VASP, vdW-DF3-opt2 single point, 11 runs: from 19 s (4 atoms, 432 k-points, light settings) to 15 min (8 atoms, 1,372 k-points, spin-polarised) on 16 vCPUs, summing to 30 min.", "The learned potential PET-OMat, finite-difference Hessian to precondition DFT's relaxation, 7 runs: from 7 s to 10 s (both of those: 4 atoms) on 4 vCPUs, summing to 57 s.", "VASP, vdW-DF3-opt2 relaxation, 7 runs (3 steps): from 3.1 min (4 atoms, 2,000 k-points) to 9.3 min (8 atoms, 196 k-points, spin-polarised) on 16 vCPUs, summing to 32 min.", "VASP, vdW-DF3-opt2 single point with band energies (8 atoms, 1,372 k-points, bands at 150 k-points, spin-polarised): 19 min on 16 vCPUs (Intel Xeon).", "Together these used 22 vCPU-hours."]}}